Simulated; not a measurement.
{"material": "amorphous Ge₆Se₅₇Te₃₇", "family": "selector and phase-change alloys", "design": {"base": "Se", "second": "Te", "second_percent": 37, "third": "Ge", "third_percent": 6, "fourth": null, "fourth_percent": 0}, "nominal_atomic_percent": {"Ge": 6.0, "Se": 57.0, "Te": 37.0}, "method": "One cell of this glass, which learned potentials quenched from the melt and DFT then relaxed. One cell's values scatter about the glass's. The melts were cooled under a load, which was chosen to bring six trial glasses near their measured densities. So fast a quench leaves more disorder than a real glass has, and the composition may really crystallise or unmix. VASP then calculated the cells in r²SCAN+rVV10 at one k-point, without spin. A learned potential proposes how the ions follow a strain or a field, and directions in which it slides are pinned. That can leave one cell's modulus a fifth too high. The moduli are Voigt's averages, an upper bound. Neighbours are counted within 0.4 Å of the sum of their covalent radii but not across four-membered rings, and their means are over the atoms. The mean bond length averages each kind of bond's median. The formation energy is from the elements' crystals and molecules, with no correction. The electrons' responses are plain r²SCAN's. The spectrum is of independent electrons on a finer mesh, with the empty bands raised by HSE06's shift. Tauc's line is fitted where α is 100,000 to 400,000 per cm. The index is at 1550 nm, from that spectrum alone. The index leaves out the defects' absorption, below the Tauc gap or under 0.25 eV in r²SCAN. A nearly gapless cell's index can be a fifth from the others'.", "check_against_measurements": {"summary": "Against measurements on chalcogenide films and glasses, this method's mean error, and its root-mean-square error in a change, were: density 3% low and 4% (32 cases, and 1 with no value); Young's modulus 14% low and 20% (32 cases); index 7% high and 11% (18 cases); dielectric constant κ 4% high and 24% (8 cases, and 2 with no value); Tauc gap 22% low and 29% (27 cases). Over amorphous materials of all sorts, they were 1% high and 2% for 50 bond lengths, and 1% high and 13% for 53 coordination numbers. Between like materials the Tauc gap did no better than predicting no change. There were too few cases to judge dielectric constant κ. No formation energy or thermal conductivity was compared.", "properties": {"density": {"bar": "met", "least_change_taken_as_resolved": "10%"}, "Young's modulus": {"bar": "missed, with an error in a change of 20%, against a bar of 13% and 44% for predicting no change", "least_change_taken_as_resolved": "22%"}, "refractive index": {"bar": "missed, with an error in a change of 11%, against a bar of 3.5% and 22% for predicting no change", "least_change_taken_as_resolved": "13%"}, "mean bond length": {"bar": "missed, with an error in a change of 2.7% among films, against a bar of 2% and 22% for predicting no change", "least_change_taken_as_resolved": "4%"}, "mean coordination number": {"bar": "missed, with an error in a change of 13% (15% among films), against a bar of 10% and 69% for predicting no change", "least_change_taken_as_resolved": "17%"}}, "failed": {"Tauc gap, between like materials": "an error in a change of 29%, against a bar of 9% and 24% for predicting no change"}}, "atoms_in_the_cell": {"Ge": 6, "Se": 57, "Te": 37}, "density_g_per_cm3": 4.981, "youngs_modulus_gpa": 18.335, "mean_coordination": 2.16, "mean_bond_length_angstrom": 2.543, "formation_energy_ev_per_atom": 0.057, "bulk_modulus_gpa": 13.757, "shear_modulus_gpa": 7.174, "failures": [], "structure_from_the_learned_potential": {"cubic_cell_side_angstrom": 14.785, "positions_angstrom": {"Ge": [[9.723, 0.748, 10.181], [0.454, 0.178, 10.188], [11.514, 14.223, 1.225], [1.103, 0.877, 13.492], [3.03, 2.133, 0.802], [10.712, 3.788, 10.085]], "Se": [[1.295, 10.719, 9.366], [8.54, 2.831, 10.335], [6.037, 3.69, 12.913], [2.062, 0.161, 8.447], [1.536, 0.265, 0.968], [3.768, 0.418, 10.126], [8.811, 8.24, 14.721], [5.812, 6.564, 4.695], [13.695, 3.725, 7.046], [9.461, 8.695, 12.526], [4.443, 8.367, 4.081], [12.086, 6.218, 1.945], [11.078, 10.839, 4.856], [9.486, 9.205, 5.494], [9.74, 14.128, 12.092], [6.756, 9.175, 10.716], [2.662, 12.033, 14.717], [3.356, 13.085, 3.914], [1.808, 8.51, 14.26], [3.12, 7.513, 2.298], [5.048, 6.751, 13.132], [2.706, 2.634, 13.29], [7.907, 9.856, 2.77], [10.763, 1.176, 14.527], [6.67, 11.402, 4.024], [10.961, 10.552, 12.778], [5.285, 1.763, 8.848], [11.945, 9.897, 1.324], [13.22, 13.095, 14.712], [10.387, 2.066, 6.529], [11.858, 1.715, 9.763], [7.636, 4.32, 14.583], [2.185, 11.062, 3.845], [6.727, 12.593, 10.38], [3.231, 10.15, 13.438], [13.76, 1.65, 12.84], [9.42, 4.854, 4.481], [10.958, 4.831, 12.212], [3.609, 1.666, 5.211], [0.093, 2.487, 10.808], [4.989, 0.04, 13.058], [9.738, 12.612, 1.372], [13.934, 7.548, 7.875], [5.287, 1.656, 1.375], [13.792, 2.381, 1.698], [10.835, 5.158, 8.115], [6.759, 1.515, 12.403], [2.443, 3.879, 2.288], [8.303, 12.974, 4.897], [13.301, 13.872, 9.488], [14.746, 8.87, 12.738], [0.599, 6.615, 5.147], [10.554, 14.517, 6.561], [13.289, 7.483, 13.906], [1.475, 13.818, 12.035], [14.4, 12.259, 6.297], [12.376, 0.148, 3.26]], "Te": [[6.296, 12.6, 13.256], [13.998, 11.447, 1.677], [4.973, 12.473, 1.061], [10.77, 2.596, 3.945], [10.189, 11.868, 10.723], [7.522, 0.356, 3.88], [0.319, 4.562, 1.015], [6.99, 4.231, 7.262], [5.483, 0.55, 6.606], [10.446, 8.935, 9.222], [1.621, 10.711, 6.512], [0.685, 8.015, 3.037], [13.717, 11.262, 10.038], [11.482, 3.282, 1.02], [1.69, 0.037, 4.861], [4.773, 5.78, 7.163], [6.828, 6.674, 11.278], [12.405, 10.943, 7.312], [8.664, 14.006, 8.308], [8.593, 6.371, 8.313], [4.283, 12.257, 9.812], [1.276, 3.774, 8.173], [12.055, 8.454, 3.415], [1.336, 6.596, 8.724], [5.638, 10.177, 6.586], [12.848, 7.998, 10.188], [4.619, 9.39, 9.25], [5.598, 3.4, 3.213], [13.445, 5.094, 12.912], [2.907, 6.526, 11.636], [13.977, 4.418, 4.629], [6.719, 9.824, 0.408], [3.899, 4.577, 9.919], [7.791, 14.188, 1.194], [9.483, 5.927, 2.194], [6.303, 5.558, 1.582], [8.263, 10.474, 7.392]]}}, "structure_relaxed_by_dft": {"cubic_cell_side_angstrom": 14.767, "positions_angstrom": {"Ge": [[9.681, 0.704, 10.253], [0.43, 0.161, 10.201], [11.494, 14.177, 0.968], [1.091, 0.889, 13.533], [3.026, 2.18, 0.873], [10.595, 3.76, 10.154]], "Se": [[1.322, 10.695, 9.343], [8.441, 2.764, 10.404], [5.898, 3.598, 12.996], [2.082, 0.093, 8.475], [1.547, 0.285, 1.032], [3.754, 0.439, 10.195], [8.835, 8.234, 14.735], [5.981, 6.782, 4.666], [13.721, 3.657, 6.998], [9.498, 8.656, 12.542], [4.513, 8.536, 4.128], [12.048, 6.194, 1.79], [11.15, 10.775, 4.943], [9.58, 9.118, 5.419], [9.709, 13.994, 12.107], [6.819, 9.164, 10.779], [2.641, 11.979, 14.653], [3.18, 13.074, 4.131], [1.852, 8.419, 14.211], [3.337, 7.573, 2.292], [5.062, 6.692, 13.149], [2.706, 2.632, 13.316], [7.841, 9.909, 2.747], [10.743, 1.216, 14.327], [6.734, 11.634, 3.924], [11.053, 10.483, 12.656], [5.255, 1.713, 8.815], [11.815, 9.942, 1.344], [13.196, 13.038, 14.428], [10.297, 2.167, 6.561], [11.803, 1.715, 9.86], [7.544, 4.194, 14.637], [2.092, 11.021, 3.836], [6.766, 12.769, 10.603], [3.188, 10.119, 13.33], [13.742, 1.679, 12.862], [9.389, 4.669, 4.399], [10.801, 4.904, 12.236], [3.458, 1.627, 5.28], [0.118, 2.473, 10.816], [4.833, 14.74, 13.377], [9.692, 12.606, 1.101], [13.898, 7.611, 7.785], [5.227, 1.672, 1.659], [13.747, 2.405, 1.658], [10.793, 5.122, 8.178], [6.528, 1.39, 12.461], [2.39, 3.998, 2.268], [8.417, 13.119, 4.766], [13.262, 13.792, 9.482], [0.06, 8.767, 12.609], [0.75, 6.481, 5.07], [10.549, 14.599, 6.621], [13.203, 7.561, 13.77], [1.445, 13.798, 12.061], [14.484, 12.144, 6.325], [12.338, 0.049, 3.04]], "Te": [[6.249, 12.53, 13.474], [13.986, 11.404, 1.414], [4.834, 12.195, 1.234], [10.893, 2.505, 3.945], [10.154, 11.752, 10.622], [8.177, 0.658, 3.572], [0.199, 4.636, 1.015], [6.938, 4.214, 7.207], [5.343, 0.476, 6.621], [10.436, 8.974, 9.104], [1.551, 10.333, 6.334], [0.867, 7.892, 2.983], [13.846, 11.264, 10.203], [11.37, 3.235, 0.993], [1.485, 0.045, 5.092], [4.841, 5.937, 7.065], [6.814, 6.652, 11.281], [12.372, 11.084, 7.324], [8.652, 13.991, 8.332], [8.548, 6.313, 8.255], [4.372, 12.387, 9.95], [1.28, 3.717, 8.168], [12.182, 8.328, 3.259], [1.326, 6.52, 8.727], [5.628, 10.393, 6.717], [12.844, 8.023, 10.064], [4.696, 9.465, 9.326], [5.385, 3.555, 3.379], [13.288, 5.109, 12.876], [2.878, 6.602, 11.678], [14.278, 4.158, 4.561], [6.621, 9.696, 0.431], [3.874, 4.802, 9.81], [7.778, 14.264, 1.053], [9.426, 5.871, 2.16], [6.302, 5.538, 1.652], [8.306, 10.575, 7.229]]}}, "run_times": ["melt and quench on a learned NEP in LAMMPS, and an anneal on PET-MAD-S 1.6, 6 runs (100 atoms): 622 to 1,171 s each on 4 vCPUs (AMD EPYC, Intel Xeon).", "r²SCAN+rVV10 relaxation in VASP, 6 runs (100 atoms): 912 to 2,653 s each on 16 vCPUs (AMD EPYC, Intel Xeon).", "r²SCAN response to a field in VASP, with no result: 77 s on 16 vCPUs (Intel Xeon).", "r²SCAN+rVV10 elastic constants in VASP, 5 runs (100 atoms): 930 to 1,663 s each on 16 vCPUs (Intel Xeon).", "HSE06 levels in VASP, 3 runs (100 atoms): 187 to 284 s each on 16 vCPUs (AMD EPYC, Intel Xeon).", "r²SCAN optical spectrum in VASP, 3 runs (100 atoms): 564 to 866 s each on 16 vCPUs (AMD EPYC, Intel Xeon).", "r²SCAN response to a field in VASP, 2 runs (100 atoms): 2,122 to 10,973 s each on 16 vCPUs (AMD EPYC, Intel Xeon).", "r²SCAN+rVV10 force constants in VASP (100 atoms): 583 s on 16 vCPUs (Intel Xeon)."]}